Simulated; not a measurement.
{"formula": "AgCuF3", "space_group": "P-1", "property": "vacancy", "of": {"defect": "Cu vacancy", "site": ["Cu", "1e", 0.5, 0.5, 0], "charge": 0}, "method": {"name": "r²SCAN supercell, relaxed in a fixed cell", "program": "dft", "known_error": "In 25 pure metals the vacancy's energy was 0.3 eV from the measured one on average and up to 1.1 eV off, and five vacancies other than O's in compounds with a gap were 0.2 to 1.1 eV too low; no alloy or metallic compound was checked, and of magnetic compounds only two oxides, whose O vacancies were 0.3 and 0.9 eV too high."}, "notes": ["It is in an antiferromagnetic supercell of 80 atoms that repeats every 11.0 Å.", "In the compound the chemical potential of Cu is at most its element's, and wherever it is lower, the vacancy costs less by as much.", "Only the neutral defect was calculated, though in a crystal with a gap a charged one may cost less.", "An element's sites are numbered in the order in which the structure lists them.", "The remaining notes are on the crystal's structure and ground state.", "r²SCAN can choose the wrong magnetic order, or give one to a crystal that really has none."], "caution": "Some of these results are doubtful; see the notes after them.", "structure": {"cell": {"a": 5.555, "b": 5.553, "c": 8.08, "alpha": 89.14, "beta": 89.39, "gamma": 85.64}, "sites": [["Ag", "2i", 0.0338, 0.503, 0.2502], ["Ag", "2i", 0.4649, 0.0121, 0.7503], ["Cu", "1a", 0, 0, 0], ["Cu", "1b", 0, 0, 0.5], ["Cu", "1e", 0.5, 0.5, 0], ["Cu", "1h", 0.5, 0.5, 0.5], ["F", "2i", 0.0268, 0.9228, 0.7276], ["F", "2i", 0.1866, 0.2673, 0.9648], ["F", "2i", 0.2336, 0.3127, 0.5354], ["F", "2i", 0.2858, 0.7868, 0.4514], ["F", "2i", 0.2922, 0.7917, 0.0443], ["F", "2i", 0.4946, 0.4202, 0.2278]], "relaxed_in": "r²SCAN", "starting_structure": "a calculated one from the Materials Project"}, "values": {"formation_energy_with_its_atom_put_in_its_element_eV": 2.57, "the_same_with_no_atom_moved_eV": 4.89, "element_as": "fcc Cu (space group Fm-3m)", "change_of_net_moment_muB": 1.0}, "ground_state": {"method": "r²SCAN", "program": "dft", "energy_above_hull_meV_per_atom": 0, "magnetic_order": "antiferromagnetic"}, "notes_on_the_results": {"notes": ["Of the sites that DFT relaxed, the cheapest is Cu3.", "Relaxing moves the nearest atoms: 4 F by 0.06 to 0.47 Å outwards. The distances that shorten by 0.4 Å or more, to under 3.6 Å, are 2 Ag–Ag from 3.84 to 3.40 Å, 2 Ag–F from 3.07 to 2.63 Å and 2 Ag–F from 3.31 to 2.84 Å.", "The crystal's gap in r²SCAN is 1.34 eV, and the vacancy leaves 5.0 empty states in it, about 0.5 eV above the valence band (from −0.1 to 0.7 eV in this cell). Further empty levels lie down to about 0.3 eV under the conduction band.", "Many real oxides, nitrides and halides trap a hole on one or two anions beside a cation's vacancy, and a functional without exact exchange tends to spread it. So such a vacancy's empty levels may lie much deeper in the gap, and nothing here shows that it is a shallow acceptor.", "One Cu lies 7.6 Å away, about as far as the supercell reaches, yet its bond to one F, which is 6.3 Å from the defect, goes from 1.89 to 2.06 Å. So the distortion may be that of the defect and its copies together, and a lone one's may differ. A learned potential (PET-OMat) gave DFT its first guesses, and found no other low minimum by pushing the atoms around this vacancy. From the undistorted crystal, DFT reached the same energy. 12 further starting structures for DFT, on three of the sites, had a new bond between two of the vacancy's anions. Those gave no clearly lower form. Also relaxed: Cu4, at the same energy (its largest move is F's 0.57 Å and its shortest new contact is Ag–F at 2.60 Å); Cu2, 0.04 eV higher (its largest move is F's 0.52 Å and its shortest new contact is Ag–F at 2.77 Å); Cu1, 0.05 eV higher (its largest move is F's 0.94 Å and its shortest new contact is Ag–F at 2.32 Å).", "The remaining notes are on the crystal's structure and ground state.", "Without a U, the gap in r²SCAN of a compound with moments on an open d shell can be several times too narrow."]}, "run_times": {"this_property": ["The learned potential PET-OMat, relaxations of a supercell with a vacancy (79 atoms, 4 defect positions): 4.2 min on 16 vCPUs (AMD EPYC).", "r²SCAN relaxation in a fixed cell, 21 runs (8 k-points, spin-polarised): from 93 s (79 atoms, 10 steps) to 5.3 min (79 atoms, 21 steps) on 16 vCPUs (AMD EPYC), summing to 64 min.", "r²SCAN single point, 30 runs (spin-polarised): from 17 s (40 atoms, 16 k-points) to 81 s (79 atoms, 3×3×3 k-mesh) on 16 vCPUs (AMD EPYC), summing to 24 min.", "Together these used 25 vCPU-hours.", "Its runs, timed or not, include those on the perfect crystal, but not any shared ones behind its element's energy."]}}